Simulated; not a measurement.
{"formula": "La5Sb4Te", "space_group": "Immm", "property": "plasma frequency and Fermi velocity", "method": {"name": "r²SCAN+rVV10", "program": "The DFT code and BoltzTraP2 26.3.1", "known_error": "In our tests on 28 metals, its plasma frequencies missed the measured ones by 13% in the median and were mostly too high, most of all in the magnets Fe and FeSn, at 1.7 and 2.6 times the measured."}, "notes": ["BoltzTraP2 interpolated the bands from 684 irreducible k-points. The sums over the Fermi surface are at 300 K, without spin–orbit coupling. The plasma frequency is Drude's, unscreened. All electrons are taken to have one mean free path λ, which isn't calculated. Correlations that make electrons heavier are left out."], "structure": {"cell": {"a": 4.61, "b": 6.515, "c": 23.049}, "sites": [["La", "2a", 0, 0, 0], ["La", "4i", 0, 0, 0.1998], ["La", "4i", 0, 0, 0.3965], ["Sb", "4j", 0.5, 0, 0.099], ["Sb", "4j", 0.5, 0, 0.2999], ["Te", "2d", 0.5, 0, 0.5]], "relaxed_in": "r²SCAN+rVV10", "starting_structure": "a calculated one from the Alexandria database"}, "values": {"plasma_frequency_eV": 2.7, "rms_fermi_velocity_1e5_m_per_s": 6.15, "resistivity_times_mean_free_path_1e-16_ohm_m2": 42.5, "lowest_plasma_frequency_eV": 2.52, "highest_plasma_frequency_eV": 2.88, "resistivity_times_mean_free_path_along_best_axis_1e-16_ohm_m2": 37.4, "resistivity_times_mean_free_path_along_worst_axis_1e-16_ohm_m2": 48.9}, "ground_state": {"method": "r²SCAN+rVV10", "program": "dft", "energy_above_hull_meV_per_atom": 3, "magnetic_order": "none"}, "notes_on_the_results": {"notes": ["The plasma frequency is 2.88 eV along b, 2.69 along a and 2.52 along c, with a root mean square of 2.70. On their own k-mesh, these sums have 0.26 states per eV and atom at the Fermi level.", "The resistivity times λ is 37.4 × 10⁻¹⁶ Ω m² along b, 42.6 along a and 48.9 along c, with a harmonic mean of 42.5."]}, "run_times": {"this_property": ["r²SCAN+rVV10 single point with band energies, 7 runs (10 atoms, 120 k-points): from 16 s (bands at 103 k-points) to 41 s (bands at 684 k-points) on 16 vCPUs, summing to 3.6 min.", "BoltzTraP2, band interpolation and Boltzmann transport, 4 runs (10 atoms, 4 bands): from 3 s (48 irreducible k-points) to 4 s (684 irreducible k-points) on 4 vCPUs (Intel Xeon), summing to 13 s.", "Together these used 59 vCPU-minutes."]}}